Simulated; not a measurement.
{"formula": "Ra2PuAmO6", "space_group": "Fm-3m", "property": "refractive index and optical absorption", "method": {"name": "r²SCAN by independent particles, moved to HSE06's gap, without excitons, local fields, phonons or spin–orbit coupling", "program": "dft", "known_error": "In our test on PbTe, whose gap spin–orbit coupling nearly closes, this method falsely made it a solar cell of 28% efficiency."}, "notes": ["Spin–orbit coupling, which is left out, splits a partly filled f shell, and may change the gap and this spectrum markedly.", "The onsets share the error of HSE06's gap. We have no test on such magnets, and in our tests on four magnetic dioxides of actinides HSE06 missed the measured gap by 0.3 eV on average.", "The remaining notes are on the crystal's structure and ground state.", "Nearly all the compounds of Am and Ra from which the hull is built are copies of like elements' compounds, so a missing competing phase is likelier than usual.", "A partly filled 5f shell has several states in r²SCAN, and a calculation can end in one that is up to 0.1 eV per atom above the lowest, with another gap and another ranking of the magnetic orders. In our tests against measurement, r²SCAN bound trivalent americium too weakly, by about 0.8 eV for each Am atom, and tetravalent by 0.4. So it can make americium divalent where it really isn't.", "The ground state's moments on plutonium and americium are the spins alone, without the orbital moments that spin–orbit coupling brings. The real moments on plutonium and americium, and their order, may be quite different, or they may vanish.", "r²SCAN can choose the wrong magnetic order, or give one to a crystal that really has none."], "caution": "Some of these results are doubtful; see the notes after them.", "values": {"refractive_index_at_long_wavelengths": 3.03, "electronic_permittivity": 9.57, "refractive_index_at_589_nm": 1.34, "abbe_number": null, "onset_of_direct_absorption_at_1_per_μm_eV": 1.47, "onset_above_band_gap_eV": 0.19, "onset_of_direct_absorption_at_10_per_μm_eV": 1.54, "direct_absorption_at_589_nm_per_μm": 49, "efficiency_of_an_ideal_solar_cell_0.5_μm_thick_by_direct_absorption_percent": 27.0}, "structure": {"cell": {"a": 8.874}, "sites": [["Ra", "8c", 0.25, 0.25, 0.25], ["Pu", "4a", 0, 0, 0], ["Am", "4b", 0.5, 0.5, 0.5], ["O", "24e", 0.2443, 0, 0]], "relaxed_in": "r²SCAN", "starting_structure": "a guess, made by putting other elements into another crystal's structure, with its cell estimated from like compounds, by learned potentials and a fit to DFT's volumes"}, "ground_state": {"method": "r²SCAN", "program": "dft", "energy_above_hull_meV_per_atom": null, "magnetic_order": "antiferromagnetic", "kind_of_order_is_decided_in_this_method": false}, "notes_on_the_results": {"notes": ["Spin–orbit coupling may take much of r²SCAN's gap, so this spectrum, which lacks it, may be far from the real one.", "Every transition is moved up by 1.12 eV, which makes the least direct gap 1.33 eV, as in HSE06. The band gap in HSE06 is 1.28 eV, and without phonons nothing is absorbed between the two.", "The transition across r²SCAN's least direct gap is forbidden or nearly so: its Kane energy 2|p|²/m is under 0.01 eV. No transition at that point up to 3.0 eV higher has a mean Kane energy of 1 eV.", "Some polarisation reaches 1 per μm at 1.46 eV, and at 2.28 eV all of them do, a spread of 0.82 eV.", "Up to 8 eV, the mean ε₂, smoothed by 0.1 eV, has peaks of 37 at 1.6 eV, 2.2 at 2.6 eV and 3.6 at 6.0 eV.", "Light of 589 nm lies above the direct gap, so the index there is the real part of a complex one, which we haven't tested and which can change fast with the wavelength. The mean index doesn't rise from 656 nm to 486, where it is 1.49 and 1.44, so it has no Abbe number.", "The mean indices, the absorption, its onsets and the efficiency are from n and k averaged over the three principal polarisations, whose permittivities are the eigenvalues of the complex tensor. The electronic permittivity is the mean of those eigenvalues in the static limit, and so needn't be the mean index squared. At 589 nm the three polarisations have indices of 0.91, 0.91 and 2.19, and coefficients 4πk/λ of 73, 73 and 0.11 per μm. The onsets that are given for single polarisations are for linear ones, which needn't be these. Where the polarisations differ much, a real film or powder can be far from their mean, depending on its grains' size and orientation. For the first and second polarisations, ε₁ is negative, and a flat face would reflect 76% of the light, so the coefficient says how fast light dies away inside the crystal, and not how much of a beam is absorbed. Strong transitions at lower photon energies push at least one polarisation's ε₁ near or below zero there. Local fields and those transitions' lifetimes would move and weaken that resonance, so the values at this wavelength are only rough.", "Sunlight (AM1.5G) offers 36.5 mA/cm² above the band gap of 1.28 eV, of which a film 500 nm thick on a mirror, with no reflection at its front, absorbs 30.1 by direct transitions. With only the radiative loss of a perfect absorber with that gap, a film's efficiency would be 27.0%. That is as uncertain as the absorption near the edge.", "The shift exceeds the gap that it corrects, so the strength of the absorption near the edge is uncertain. Where that absorption is strong, the index is uncertain too, even at long wavelengths. In a magnet one shift for all transitions is crude, and those within an ion's own shell, which colour many such crystals, are missing. Its magnetic order, with its orbitals, has less symmetry than the given structure, and so adds to any difference between polarisations. Domains, or warmth, would average that part out. With Pu and Am, spin–orbit coupling could lower the edge by anything from almost nothing to about 1.2 eV, and no value from this spectrum is corrected for that. If p, d or f levels of Pu and Am form a band edge, spin–orbit coupling mixes them, which can brighten a weak or forbidden transition, though not one that parity forbids, and can shrink the spread between polarisations. r²SCAN misplaces the f levels of Pu and Am, so the transitions from or to them are unreliable.", "The order of its spins splits polarisations that the given structure makes alike, so the spread of the onsets is unsure, and the birefringence may owe something to that order.", "The remaining notes are on the crystal's structure and ground state.", "In its magnetic order, a distortion shifts atoms by up to 0.06 Å, which is averaged out in the structure that is given.", "r²SCAN puts the filled 5f levels of plutonium and americium too high and the empty ones too low, so the real gap may be much wider than r²SCAN's, as it was by 1.5 to 2 eV in our tests of three dioxides."]}, "run_times": {"this_property": ["HSE06 single point with band energies, 2 runs (20 atoms, 18 k-points, bands at 4 k-points, spin-polarised): 11 to 20 min each on 32 vCPUs (Intel Xeon).", "PBEsol+U single point, 2 runs (20 atoms, 8 k-points, spin-polarised): 37 to 42 s each on 4 vCPUs (Intel Xeon).", "PBEsol+U search for the lowest filling of the orbitals (20 atoms, 8 k-points, spin-polarised, light settings): 6.5 min on 4 vCPUs (Intel Xeon).", "r²SCAN single point with independent-particle optics, 2 runs (20 atoms, 108 k-points, spin-polarised): 58 s (1 k-point for the optics, 92 empty bands) and 20 min (138 empty bands, k·p interpolation between the k-points) on 16 vCPUs (Intel Xeon).", "Together these used 23 vCPU-hours."]}}